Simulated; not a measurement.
{"material": "amorphous Si₂₀S₅₃Te₂₇", "nominal_atomic_percent": {"S": 53.0, "Si": 20.0, "Te": 27.0}, "how_its_cells_were_made": "A learned potential (a NEP) cooled 6 melts of about 100 atoms (starting temperature 1200 K) at 0.7 K/ps, under 0.3 GPa, and another, PET-MAD, annealed them. VASP, in r²SCAN+rVV10 without spin, then relaxed each glass's atoms and volume at 0 K. The melts were cooled under a load, which was chosen to bring six trial glasses near their measured densities. So fast a quench leaves more disorder than a real glass has, and the composition may really crystallise or unmix.", "cell": "Number 3 of 6. One cell's values scatter about the glass's.", "atoms_in_the_cell": {"S": 53, "Si": 20, "Te": 27}, "structure": {"method": "A learned potential's quench, last relaxed in r²SCAN+rVV10 by our DFT code.", "cubic_cell_side_angstrom": 14.314, "positions_angstrom": {"S": [[5.7, 10.17, 3.26], [7.09, 13.3, 11.28], [13.04, 1.66, 10.98], [5.28, 7.39, 0.96], [8.43, 2.3, 5.63], [11.04, 1.45, 7.86], [7.45, 7.69, 9.62], [2.29, 8.1, 2.99], [7.35, 9.9, 12.02], [2.08, 0.77, 10.76], [13.39, 4.01, 8.21], [1.77, 3.08, 5.81], [13.7, 7.49, 13.14], [4.51, 13.45, 9.14], [4.11, 11.45, 6.65], [2.0, 11.7, 3.46], [0.79, 4.14, 11.25], [8.84, 3.99, 8.69], [13.22, 12.06, 4.82], [2.4, 6.52, 14.07], [13.84, 13.74, 1.8], [10.77, 9.47, 1.3], [1.61, 14.0, 6.95], [8.22, 4.98, 12.04], [7.6, 0.69, 8.47], [13.41, 3.04, 3.45], [5.08, 4.07, 13.84], [11.28, 1.0, 0.11], [11.04, 9.82, 13.59], [10.76, 6.37, 13.97], [4.58, 9.93, 9.88], [7.22, 11.14, 8.52], [4.44, 0.26, 13.11], [13.96, 10.22, 1.81], [5.17, 6.57, 11.81], [12.85, 8.58, 5.28], [1.15, 1.65, 13.76], [7.68, 12.59, 4.95], [9.28, 1.81, 11.44], [1.97, 0.82, 3.51], [9.96, 11.44, 10.6], [11.65, 4.95, 10.9], [6.0, 3.07, 10.63], [13.38, 6.44, 2.19], [13.09, 10.48, 8.85], [1.9, 4.21, 2.35], [2.97, 10.0, 0.46], [10.45, 13.43, 10.25], [8.92, 12.39, 13.96], [11.09, 8.23, 10.78], [4.53, 0.69, 5.97], [13.41, 4.06, 0.02], [1.43, 12.6, 13.32]], "Si": [[14.11, 4.45, 1.99], [6.72, 9.64, 9.97], [8.55, 0.16, 10.32], [11.64, 7.94, 12.76], [8.39, 11.77, 12.06], [14.25, 12.03, 2.94], [6.11, 4.66, 12.04], [2.34, 0.16, 12.79], [13.18, 3.71, 10.34], [8.13, 3.38, 10.63], [1.2, 2.79, 3.77], [3.24, 7.99, 1.08], [8.99, 2.1, 7.66], [0.68, 2.07, 11.72], [1.73, 10.02, 2.2], [5.1, 11.49, 8.54], [2.47, 1.08, 5.58], [3.66, 13.47, 7.19], [4.46, 6.11, 13.77], [12.8, 6.09, 0.15]], "Te": [[10.15, 4.08, 5.25], [7.12, 11.05, 1.4], [10.84, 13.45, 7.21], [1.24, 7.99, 7.45], [4.48, 5.93, 5.28], [7.19, 10.24, 5.15], [6.3, 4.79, 3.58], [13.32, 11.4, 11.0], [10.33, 2.19, 2.0], [5.34, 4.6, 7.55], [2.99, 4.33, 8.96], [7.53, 7.2, 7.17], [9.26, 12.6, 3.1], [9.88, 8.69, 7.5], [8.62, 6.22, 4.14], [12.74, 6.21, 5.52], [11.68, 13.03, 0.64], [4.79, 13.64, 1.01], [2.76, 7.0, 9.47], [1.78, 11.24, 11.35], [11.79, 5.87, 8.27], [8.54, 8.62, 1.42], [11.6, 13.86, 4.54], [13.46, 8.05, 9.4], [5.77, 1.42, 2.49], [10.52, 9.38, 4.93], [7.8, 2.64, 1.07]]}}, "density": {"method": "The volume that VASP's r²SCAN+rVV10 gave after the learned potential's quench.", "known_error": "It was about 4% under the measured density in 32 chalcogenide glasses and films.", "g_per_cm3": 3.23}, "thermal_conductivity": {"method": "Calculated by the harmonic theory of Allen and Feldman, in r²SCAN+rVV10 without spin, by our plane-wave PAW DFT code. That relaxed the cell's atoms again at its volume, to 0.003 eV/Å, and found its force constants by perturbation theory, at 300 eV and Γ. They were interpolated to 4×4×4 wavevectors, with the long-ranged forces of the Born charges. A mode's diffusivity sums its couplings to the others by the heat flux, and we gave that sum's delta function a Gaussian's standard deviation of 0.57 meV, which is four spacings of the lower half of the modes. The modes have Bose–Einstein statistics, and the structure is frozen at every temperature. Anharmonicity, the long free paths of sound waves, any electrons' heat and a film's interfaces are left out.", "known_error": "It usually reads low, and it failed its check on changes. For about 35 chalcogenide glasses and films at room temperature, it gave a median of about 0.75 of the measured value, and 0.6 to 1.15 for eight in ten. Most bulk selenides read about 0.7, as did Ge₂Sb₂Te₅, the best-measured film, while one laboratory's films and two Te-rich glasses mostly read high. It followed the changes among bulk Ge–Ga–Se glasses, but among like tellurides it did worse than assuming none. Other temperatures are unchecked, and many such glasses soften or crystallise below 600 K.", "cautions": ["Some of these results are doubtful; see the notes after them."], "at_300_k_w_per_m_k": 0.181, "along_x_y_and_z_at_300_k_w_per_m_k": [0.178, 0.192, 0.174], "by_temperature_w_per_m_k": {"100 K": 0.145, "150 K": 0.161, "200 K": 0.17, "250 K": 0.177, "300 K": 0.181, "400 K": 0.186, "500 K": 0.189, "600 K": 0.191}, "notes_on_the_results": {"cautions": ["In this cell, halving or doubling the Gaussian changes the value at 300 K by 14%."]}}, "dielectric_response": {"method": "Perturbation theory in r²SCAN+rVV10 by our DFT code, on one shifted k-point, with the ions' part from the harmonic modes at Γ. One soft mode can dominate that part in a cell.", "known_error": "These weren't checked against measurements, and defect levels in a quenched cell's gap can inflate them. In 99 chalcogenide cells the electronic constant was a median 6% above that of a method in VASP, and the static one 9%.", "electronic_dielectric_constant": 6.15, "static_dielectric_constant": 9.41, "mean_born_charges_e": {"S": -1.32, "Si": 2.64, "Te": 0.63}}, "run_times": ["r²SCAN+rVV10 relaxation, perturbation theory with a field and Allen–Feldman sums in our DFT code (100 atoms): 687 s on 16 vCPUs (AMD EPYC)."]}